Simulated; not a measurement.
{"formula": "CrN", "space_group": "Fm-3m", "property": "vacancy", "of": {"defect": "N vacancy", "charge": 0}, "method": {"name": "r²SCAN supercell, relaxed in a fixed cell", "program": "dft", "known_error": "In 25 pure metals the vacancy's energy was 0.3 eV from the measured one on average and up to 1.1 eV off, and five vacancies other than O's in compounds with a gap were 0.2 to 1.1 eV too low; no alloy or metallic compound was checked, and of magnetic compounds only two oxides, whose O vacancies were 0.3 and 0.9 eV too high."}, "notes": ["It is in an antiferromagnetic supercell of 96 atoms that repeats every 10.1 Å.", "In the compound the chemical potential of N is at most its element's, and wherever it is lower, the vacancy costs less by as much.", "This functional tends to spread electrons that may really be localised, with a distortion and a deep level, and no starting structure was made to localise one.", "Only the neutral defect was calculated, though in a crystal with a gap a charged one may cost less.", "The remaining notes are on the crystal's structure and ground state.", "r²SCAN can choose the wrong magnetic order, or give one to a crystal that really has none."], "caution": "The crystal's structure or ground state is in some doubt; see the notes after the results.", "values": {"formation_energy_with_its_atom_put_in_its_element_eV": 2.2, "the_same_with_no_atom_moved_eV": 2.36, "element_as": "N₂ molecules", "change_of_net_moment_muB": null}, "structure": {"cell": {"a": 4.142}, "sites": [["Cr", "4a", 0, 0, 0], ["N", "4b", 0.5, 0.5, 0.5]], "relaxed_in": "r²SCAN", "starting_structure": "a measured one from the Crystallography Open Database"}, "ground_state": {"method": "r²SCAN", "program": "dft", "energy_above_hull_meV_per_atom": 0, "magnetic_order": "antiferromagnetic"}, "notes_on_the_results": {"notes": ["Relaxing moves the nearest atoms: 6 Cr by 0.02 Å outwards on average.", "It has a net moment of 0.37 μB. This cell's electrons don't divide between the spins in whole numbers, as a lone defect's would, so its moment is unsure. The crystal's gap in r²SCAN is 0.29 eV, and the vacancy leaves 1.0 electrons in the conduction band or near it. Electrons or holes crowd the band of so small a cell, and an estimate of that, 0.18 eV, has been taken off the energy. Even so, the vacancy's energy can lie 0.5 eV from a lone one's.", "A learned potential (PET-OMat) gave DFT its first guess, and found no other low minimum by pushing the atoms around this vacancy.", "The remaining notes are on the crystal's structure and ground state.", "In its magnetic order, a distortion strains the crystal by up to 1.7% and shifts atoms by up to 0.08 Å, which is averaged out in the structure that is given.", "Calculated moments can open a gap as narrow as this crystal's in one that is really a metal, as r²SCAN's do in TaSe₂, though a real gap may also be wider."]}, "run_times": {"this_property": ["The learned potential PET-OMat, relaxations of a supercell with a vacancy (95 atoms, 1 defect position): 49 s on 16 vCPUs (AMD EPYC).", "r²SCAN relaxation in a fixed cell, 2 runs (16 k-points, spin-polarised): 94 s (96 atoms, 5 steps) and 2.0 min (95 atoms, 6 steps) on 16 vCPUs (AMD EPYC).", "r²SCAN single point, 3 runs (95 atoms, spin-polarised): from 54 s (16 k-points) to 2.6 min (45 k-points) on 16 vCPUs, summing to 4.5 min.", "r²SCAN single point, 2 runs (8 atoms, spin-polarised): 4 s (192 k-points) and 5 s (540 k-points) on 4 vCPUs (AMD EPYC).", "Together these used 2.4 vCPU-hours.", "Its runs, timed or not, include those on the perfect crystal, but not any shared ones behind its element's energy."]}}